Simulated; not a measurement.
{"molecule": "GaCl2(NMe3)", "what": "The cross section and rate for the ionisation of dichloro(trimethylamine)gallium by electrons, with its polarisability, in the gas", "formula": "C3H9Cl2GaN", "ligands": {"NMe3": "trimethylamine"}, "about": "Each species is calculated as one molecule in vacuum, in its lowest form found. Molecules are chosen to fill series, and some have never been made.", "series": ["The ions of MCl2(NMe3), in the gas", "The ions of Ga(NMe3)X2, in the gas", "The ions of GaCl2L (L neutral), in the gas", "The ions of GaClₙ(NMe3), in the gas"], "method": {"structure": "The lowest form found of the neutral, a doublet, from starts that the learned potential OrbMol-v2 proposed. It was relaxed in ωB97X-D3(BJ), in PySCF.", "cross_section": "The binary-encounter-Bethe (BEB) model of Kim and Rudd (Phys. Rev. A 50, 3954), a formula with no fitted constant, on the binding and kinetic energies of Hartree–Fock orbitals from PySCF 2.15.1. Those are in def2-TZVP. The level with the largest share (98%) of the orbital that ωB97X-D3(BJ)'s ion lacks is moved to ωB97M-V's vertical ionisation energy, as is any that lies above that, and the others keep Hartree–Fock's energies, which are often too deep. The rates depend strongly on those levels, so they're rougher than the peak. It's the total over all the ions that a collision gives, but leaves out excitation followed by autoionisation. Orbitals of like energies are listed together. Atoms beyond Ne have that basis uncontracted, and SBKJC core potentials, after Huo and Kim (Chem. Phys. Lett. 319, 576). Ionisation from those cores is left out.", "on_G₀W₀'s_levels": "The same sum, on ωB97X-D3(BJ)'s orbitals in that basis, with their binding energies from PySCF's G₀W₀ (density-fitted, by analytic continuation), and with no level moved. Each estimates a band of the photoelectron spectrum, without spin–orbit coupling, though beyond about 20 eV a real band often breaks up into satellites. Levels that DFT puts deeper than 40 eV only keep DFT's energies, and are marked so. A level's make-up is Löwdin's, in the free atoms' orbitals. Each spin has levels of its own, which only roughly stand for the ion's multiplets.", "dipole_and_polarisability": "ωB97M-V without its VV10 term, in PySCF, with all electrons in x2c-TZVPPall and diffuse functions. The polarisability is the electronic part alone, from the dipole in small static fields."}, "checks_against_measurements": ["On 13 measured peak cross sections of main-group molecules (etchants, CO2 and halides of Si, Ga, Ge and Sn), BEB on Hartree–Fock's levels is off by a mean of 1.54 Å² (20.6%), and it misses the limits that were set beforehand (20% in values, 50% in their differences, and 85% of those with the right sign). Its mean signed error is -9.8%, and its largest is 3.71 Å². Its differences between related molecules are 38% off, and 10 of the 11 that are clearly not zero have the right sign. On those 13, BEB on G₀W₀'s levels is off by 22.7%, and misses the limits too. On 7 more (alcohols, oxides of nitrogen and C2H2), which are too few to judge, the two are off by 12.5% and 20.6%, or 16.1% and 19.5% with a rough value for SiMe4.", "The rates, and the cross sections away from the peak, aren't checked.", "On 240 measured photoelectron bands up to 20 eV, of 50 small closed-shell molecules with no metal (matched in order), G₀W₀ is off by a mean of 0.24 eV (1.6%) and at most 1.0 eV, which passes the limit of 3% that was set beforehand. On 58 measured first bands of closed shells, many with heavy atoms, G₀W₀ is off by a mean of 0.15 eV (1.3%) and at most 0.5 eV, which passes the limit of 3% that was set beforehand. Radicals' aren't checked.", "On 16 measured polarisabilities (of hydrides, halides, three metallocenes and OsO4), ωB97M-V is off by a mean of 0.31 Å³ (3.6%), which passes the limit of 6% that was set beforehand, as do its trends. It had no case like this one, so this counts as unchecked."], "vertical_ionisation_energy_eV": {"ωB97M-V": 7.59, "PBE0-D3(BJ)": 7.57, "r²SCAN-D4": 7.63, "B2GP-PLYP-D3(BJ)": 7.52, "CCSD(T)": 7.57}, "Hartree–Fock_orbitals_[binding_eV,kinetic_eV,electrons]": [[8.3, 25.0, 1, "moved to the ionisation energy"], [11.5, 24.6, 3], [11.7, 29.8, 2], [11.8, 23.7, 2], [12.2, 22.5, 1], [12.5, 26.5, 1], [12.5, 33.4, 1], [12.8, 36.1, 1], [13.0, 26.2, 1], [14.8, 24.5, 1], [15.0, 35.0, 4], [15.3, 29.8, 2], [15.6, 23.3, 1], [16.2, 27.9, 4], [18.5, 31.5, 4], [19.6, 27.9, 2], [23.4, 39.5, 2], [27.2, 37.5, 4], [28.0, 29.2, 2], [28.4, 23.8, 2], [32.4, 345.8, 10], [35.3, 51.9, 2], [123.6, 166.7, 6], [179.5, 88.6, 2], [307.2, 435.9, 6], [425.7, 602.0, 2]], "BEB_cross_section_Å²": {"8 eV": 0.0597, "10 eV": 0.364, "12 eV": 0.757, "15 eV": 2.66, "20 eV": 6.75, "30 eV": 12.8, "50 eV": 17.9, "70 eV": 19.0, "100 eV": 18.5, "200 eV": 14.8, "500 eV": 8.81, "1000 eV": 5.41}, "its_peak": {"eV": 74, "Å²": 19.0}, "BEB_rate_coefficient_for_Maxwellian_electrons_m³_per_s": {"kT = 2 eV": {"value": 5.8e-16, "with_the_methods'_highest_and_lowest_ionisation_energies": [5.7e-16, 6e-16]}, "kT = 3 eV": {"value": 4.1e-15, "with_the_methods'_highest_and_lowest_ionisation_energies": [4e-15, 4.1e-15]}, "kT = 5 eV": {"value": 2.5e-14, "with_the_methods'_highest_and_lowest_ionisation_energies": [2.5e-14, 2.5e-14]}, "kT = 10 eV": {"value": 1.3e-13, "with_the_methods'_highest_and_lowest_ionisation_energies": [1.3e-13, 1.3e-13]}}, "on_G₀W₀'s_levels": {"G₀W₀_levels_[binding_eV,kinetic_eV,electrons,make-up]": [[7.7, 27.5, 1, "33% Ga 4s, 30% Ga 4p"], [10.7, 25.4, 3, "99% Cl 3p"], [10.9, 25.3, 1, "98% Cl 3p"], [10.9, 32.7, 2, "75% Cl 3p"], [11.2, 23.5, 1, "90% Cl 3p"], [11.4, 23.3, 1, "87% Cl 3p"], [11.7, 27.9, 1, "86% Cl 3p"], [11.7, 35.2, 2, "37% Cl 3p, 28% N 2p"], [12.1, 27.9, 1, "88% Cl 3p"], [14.0, 24.9, 1, "48% Cl 3p, 24% Ga 4s"], [14.2, 33.6, 6, "53% C 2p, 33% H 1s"], [14.4, 24.3, 1, "44% Cl 3p, 30% Ga 4s"], [15.3, 28.6, 4, "60% C 2p, 34% H 1s"], [17.2, 32.8, 4, "48% C 2p, 22% H 1s"], [17.8, 28.5, 2, "40% C 2p, 28% N 2p"], [21.1, 41.9, 2, "35% H 1s, 24% C 2s"], [23.7, 66.7, 1, "31% Cl 3s, 27% C 2s"], [23.9, 58.7, 1, "35% C 2s, 22% H 1s"], [23.9, 74.9, 1, "36% Cl 3s"], [23.9, 88.4, 1, "47% Cl 3s"], [24.0, 44.1, 2, "44% C 2s, 28% H 1s"], [24.0, 99.5, 1, "61% Cl 3s, 23% Ga 3d"], [24.2, 110.8, 1, "59% Cl 3s, 26% Ga 3d"], [26.2, 261.6, 4, "75% Ga 3d, 21% Cl 3s"], [26.2, 350.0, 6, "98% Ga 3d"], [30.2, 48.3, 2, "44% N 2s, 24% C 2s"], [105.4, 165.6, 6, "100% Ga 3p", "DFT's"], [156.3, 87.9, 2, "100% Ga 3s", "DFT's"], [281.1, 435.5, 6, "99% C 1s", "DFT's"], [394.5, 601.4, 2, "100% N 1s", "DFT's"]], "BEB_cross_section_Å²": {"8 eV": 0.0405, "10 eV": 0.319, "12 eV": 1.12, "15 eV": 3.54, "20 eV": 8.29, "30 eV": 14.9, "50 eV": 20.2, "70 eV": 21.2, "100 eV": 20.5, "200 eV": 16.3, "500 eV": 9.75, "1000 eV": 5.99}, "its_peak": {"eV": 72, "Å²": 21.2}, "BEB_rate_coefficient_for_Maxwellian_electrons_m³_per_s": {"kT = 2 eV": 6.9e-16, "kT = 3 eV": 5e-15, "kT = 5 eV": 3.1e-14, "kT = 10 eV": 1.5e-13}, "agreement": "Its first level, at 7.69 eV, is 1% above ωB97M-V's vertical ionisation energy. Its peak is 11% above that on Hartree–Fock's levels, and its rate at kT = 3 eV is 24% above theirs."}, "in_ωB97M-V": {"dipole_moment_D": 6.39, "mean_polarisability_Å³": 16.2}, "atoms_in_ωB97X-D3(BJ)_Å": "Ga 0.000 0.000 0.000; Cl 0.755 1.956 -0.678; Cl -0.283 -0.095 2.183; C -2.058 0.344 -2.061; N -2.025 0.199 -0.593; C -2.745 -1.018 -0.175; C -2.614 1.390 0.053; H -1.489 1.237 -2.348; H -3.100 0.435 -2.414; H -1.595 -0.538 -2.526; H -2.678 -1.121 0.916; H -3.804 -0.962 -0.479; H -2.280 -1.897 -0.644; H -2.044 2.280 -0.245; H -3.669 1.502 -0.251; H -2.550 1.277 1.143", "run_times": ["ωB97X-D3(BJ) relaxations of a neutral species, with its vibrations, and its single points in four functionals and with spin–orbit coupling, and its ions at that structure, its Hartree–Fock orbitals and its dipole in small fields, in PySCF (16 atoms): 1,492 s on 8 vCPUs (AMD EPYC).", "ωB97X-D3(BJ) single points of a neutral and its cation, with the neutral's Hartree–Fock orbitals and G0W0 levels, in PySCF (16 atoms): 571 s on 8 vCPUs (AMD EPYC)."]}